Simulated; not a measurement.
{"formula": "LiN3", "space_group": "C2/m", "property": "phonon spectrum", "method": {"name": "harmonic phonons by finite displacements in r²SCAN", "program": "The DFT code for the forces and phonopy 4.13 for the interpolation, with our own scripts for the force constants and sums", "known_error": "In our tests of r²SCAN on insulators without moments, the highest optical frequency at Γ, without any longitudinal shift, was typically 1.3% from the measured one (91 crystals) and the entropy at 298 K 1.2% (62), with nine in ten within about 6 and 4%, but one soft polar mode was 30% too low."}, "notes": ["The force constants are from frozen waves at 24 distinct wavevectors, on a superlattice that is at least 13 Å across.", "The LO–TO splitting is from Born charges and ε∞ found by perturbation theory with r²SCAN.", "The optical frequencies at Γ are without the shift of the longitudinal modes.", "The sums over the modes are given whether or not the crystal survives to each temperature, and leave out anharmonicity and thermal expansion.", "An instability between the calculated wavevectors could be missed, as could a weak one to a uniform strain.", "The Debye temperature is that of a Debye spectrum with the same mean frequency, and can lie far from the usual one, which rests on the sound waves.", "A negative frequency is an imaginary one.", "Wavevectors q are in the reciprocal axes of the conventional cell.", "The remaining notes are on the crystal's structure and ground state.", "r²SCAN makes azides too stable beside N₂. So an azide can seem stable though the real one would release energy by giving off N₂.", "The gap in r²SCAN is typically 20 to 30% too narrow, by our tests."], "caution": "Some of these results are doubtful; see the notes after them.", "structure": {"cell": {"a": 5.541, "b": 3.296, "c": 4.849, "beta": 105.03}, "sites": [["Li", "2a", 0, 0, 0], ["N", "2d", 0, 0.5, 0.5], ["N", "4i", 0.3849, 0, 0.2605]], "relaxed_in": "r²SCAN", "starting_structure": "a calculated one from the Materials Project"}, "values": {"has_imaginary_modes": false, "highest_frequency_cm-1": 2302, "optical_frequencies_at_gamma_cm-1": [114, 181, 204, 216, 297, 652, 656, 1406, 2215], "highest_longitudinal_frequency_at_gamma_cm-1": 2301, "frequencies_at_zone_boundary_cm-1": {"q = (0, 0, 1/2)": [34, 95, 117, 121, 209, 229, 237, 475, 652, 656, 1402, 2299], "q = (1, 0, 0)": [128, 162, 162, 224, 244, 267, 291, 322, 658, 675, 1398, 2147], "q = (1/2, 1/2, 0)": [130, 136, 184, 223, 242, 243, 301, 408, 659, 674, 1402, 2127], "q = (1, 0, 1/2)": [136, 151, 159, 223, 241, 246, 298, 399, 657, 675, 1403, 2147], "q = (1/2, 1/2, 1/2)": [144, 157, 166, 219, 222, 267, 291, 298, 660, 675, 1400, 2152]}, "dispersion_cm-1": {"(ζ, 0, 0)": {"ζ = 0": [0, 0, 0, 114, 181, 204, 237, 433, 652, 671, 1406, 2250], "ζ = 1/4*": [51, 56, 99, 124, 194, 212, 246, 419, 652, 671, 1405, 2237], "ζ = 1/2": [88, 118, 142, 185, 215, 225, 261, 383, 655, 671, 1403, 2202], "ζ = 3/4*": [115, 151, 157, 220, 233, 254, 281, 341, 657, 673, 1401, 2163], "ζ = 1": [128, 162, 162, 224, 244, 267, 291, 322, 658, 675, 1398, 2147]}, "(0, ζ, 0)": {"ζ = 0": [0, 0, 0, 114, 181, 216, 297, 378, 656, 663, 1406, 2215], "ζ = 1/4*": [26, 83, 129, 181, 191, 231, 304, 379, 658, 668, 1402, 2179], "ζ = 1/2": [123, 165, 196, 221, 227, 267, 297, 358, 664, 671, 1401, 2125], "ζ = 3/4*": [153, 184, 193, 238, 258, 266, 293, 304, 664, 671, 1399, 2129], "ζ = 1": [128, 162, 162, 224, 244, 267, 291, 322, 658, 675, 1398, 2147]}, "(0, 0, ζ)": {"ζ = 0": [0, 0, 0, 114, 181, 204, 227, 508, 652, 656, 1406, 2298], "ζ = 1/8*": [-15, 30, 91, 115, 175, 202, 230, 500, 652, 657, 1407, 2298], "ζ = 1/4*": [-15, 57, 116, 148, 177, 201, 235, 485, 653, 657, 1407, 2299], "ζ = 3/8*": [25, 81, 117, 135, 206, 215, 238, 476, 653, 656, 1404, 2299], "ζ = 1/2": [34, 95, 117, 121, 209, 229, 237, 475, 652, 656, 1402, 2299]}}, "density_of_states": {"bin_width_cm-1": 200, "percent_of_modes": [28, 37, 1, 17, 0, 0, 2, 7, 0, 0, 6, 2]}, "mean_frequency_cm-1": 554, "mean_frequency_by_element_cm-1": {"Li": 284, "N": 644}, "debye_temperature_of_the_mean_frequency_K": 1062, "widest_gap_cm-1": 722, "branch_groups": [{"branches": 8, "range_cm-1": [0, 508], "kinetic_energy_percent": {"N": 63, "Li": 37}}, {"branches": 2, "range_cm-1": [652, 675], "kinetic_energy_percent": {"N": 100}}, {"branches": 1, "range_cm-1": [1397, 1408], "kinetic_energy_percent": {"N": 100}}, {"branches": 1, "range_cm-1": [2120, 2302], "kinetic_energy_percent": {"N": 100}}], "zero_point_energy_meV_per_atom": 103.0, "vibrational_free_energy_meV_per_atom": {"50 K": 103, "100 K": 102, "200 K": 93, "298 K": 77, "600 K": -4, "1000 K": -162}, "vibrational_entropy_J_per_K_mol_atoms": {"50 K": 0.9, "100 K": 4.5, "200 K": 12.4, "298 K": 18.7, "600 K": 32.0, "1000 K": 43.1}, "isochoric_heat_capacity_J_per_K_mol_atoms": {"50 K": 2.5, "100 K": 8.2, "200 K": 14.3, "298 K": 17.0, "600 K": 20.8, "1000 K": 22.8}, "isochoric_specific_heat_at_298_K_J_per_g_K": 1.39, "mean_on_site_force_constant_N_per_m": {"Li": 36, "N": 711}, "rms_displacement_along_one_axis_at_298_K_Å": null, "rms_displacement_along_one_axis_at_0_K_Å": null, "rms_displacement_by_axis_at_298_K_Å": null}, "measured": ["Measured: highest zone-centre phonon 2092 cm⁻¹ (infrared-active asymmetric azide stretch).", "Measured: standard entropy 71.76 J/(mol K) (298 K).", "Measured: standard entropy 71.8 J/(mol K).", "Measured: standard entropy 17.9 J/(K·mol of atoms)."], "ground_state": {"method": "r²SCAN", "program": "dft", "energy_above_hull_meV_per_atom": 52, "magnetic_order": "none"}, "notes_on_the_results": {"notes": ["No mode is imaginary at the wavevectors that were calculated. Between them the interpolation dips to 28i cm⁻¹ in a few modes, which is probably its own error. Calculated directly at q = (0, 0, 1/5), where it gave 18i, the lowest mode is 18 cm⁻¹.", "The zone's boundary is listed only where a wave doubles the cell. The softest mode there has 90% of its kinetic energy on N, and moves the atoms mostly along b. N moves furthest.", "The displacements are unsettled and may be far off, and the sums at 50 to 200 K are less sure than the rest, since they rest on the longest waves, which the interpolation makes too soft.", "The dispersion's lines are in the reciprocal axes of the conventional cell, and run from Γ up to the wave that doubles the primitive cell. A point with * is interpolated, which is least sure for the lowest branches, and can make a real mode imaginary. At ζ = 0 the longitudinal modes have their shift for that direction. Here the interpolation may well make the lowest modes too soft."]}, "run_times": {"this_property": ["r²SCAN single point, 86 runs: from 5 s (4 atoms, 245 k-points) to 19 s (16 atoms, 4×4×4 k-mesh) on 4 vCPUs (AMD EPYC), summing to 16 min.", "r²SCAN single point, 52 runs (32 atoms, 32 k-points): 5 to 16 s each on 16 vCPUs (AMD EPYC), summing to 7.6 min.", "r²SCAN DFPT permittivity and Born charges with their ground state (4 atoms, 196 k-points, further k-points of its own for the field's response): 8 s on 4 vCPUs (AMD EPYC).", "phonopy, phonon spectrum and thermal properties from given force constants (4 atoms): 3 s on 4 vCPUs (AMD EPYC).", "phonopy, phonon density of states from given force constants (4 atoms): 2 s on 4 vCPUs (AMD EPYC).", "phonopy, phonon dispersion from given force constants (4 atoms): 2 s on 4 vCPUs (AMD EPYC).", "Together these used 3.1 vCPU-hours."]}}